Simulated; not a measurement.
{"formula": "BaCo(SeO3)2", "space_group": "C2/c", "property": "altermagnetism and spin splitting", "method": {"name": "r²SCAN+U (U = 2.3 eV on Co)", "program": "dft", "known_error": "Its classing of a given order agreed with a second analysis for all 137 antiferromagnets in our tests, so it is as sure as the calculated order and structure."}, "notes": ["These values belong to the calculated collinear order, which may well not be the real one, and another order would have others.", "In the calculated order, spins are opposed in half of the Co–Co pairs at 4.75 Å and in all at 5.29 Å. The real crystal's pattern can be another.", "The remaining notes are on the crystal's structure and ground state.", "In our tests on oxides, the gap in r²SCAN with a U missed measured ones by 0.5 eV on average, and was about as often too wide as too narrow.", "r²SCAN+U can choose the wrong magnetic order, or give one to a crystal that really has none."], "caution": "The crystal's structure or ground state is in some doubt; see the notes after the results.", "structure": {"cell": {"a": 7.894, "b": 5.291, "c": 15.915, "beta": 95.13}, "sites": [["Ba", "4e", 0, 0.0238, 0.25], ["Co", "4a", 0, 0, 0], ["Se", "8f", 0.1492, 0.4994, 0.4074], ["O", "8f", 0.0386, 0.2232, 0.9034], ["O", "8f", 0.0094, 0.2831, 0.0844], ["O", "8f", 0.1843, 0.4678, 0.3057]], "relaxed_in": "r²SCAN+U (U = 2.3 eV on Co)", "starting_structure": "a calculated one from the Open Quantum Materials Database"}, "values": {"is_altermagnet": false, "largest_spin_moment_within_a_sphere_μB": 2.53, "best_other_order_less_best_altermagnet_meV_per_magnetic_atom": -4.8}, "ground_state": {"method": "r²SCAN+U", "program": "dft", "energy_above_hull_meV_per_atom": 44, "magnetic_order": "antiferromagnetic"}, "notes_on_the_results": {"notes": ["It isn't an altermagnet, since a translation takes one spin's atoms to the other's, which makes the two spins' bands the same at every k-point. Of the orders that were searched, the best altermagnet lies 4.8 meV per Co higher. That compares the best order of each sort on the structure and k-points of the search's rougher runs, and so leaves out what each gains by relaxing.", "The remaining notes are on the crystal's structure and ground state.", "The crystal lies 44 meV per atom above another structure of this formula, one from the Materials Project in space group Pnma."]}}